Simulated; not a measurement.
{"formula": "Gd2Si2O7", "space_group": "P-1", "property": "electric field gradients and quadrupole couplings", "method": {"name": "r²SCAN", "program": "dft", "known_error": "In our tests on 74 crystals, none a known magnet or with a U, 83 quadrupole couplings lay typically 10% from the measured ones, but small ones can be far off, and in four salts with nearly degenerate d orbitals Fe's Mössbauer splittings were mostly 1.6 to 3 times too large."}, "notes": ["The gradients are for atoms at rest. Vzz is the tensor's principal value of largest size. A coupling is the size of eQVzz/h, for the isotope's tabulated quadrupole moment Q (Stone, IAEA, INDC(NDS)-0833, 2021). A site's number counts its element's sites in the structure's order.", "Spin–orbit coupling is left out, which can move the gradients at and beside Gd. In our tests it moved some heavy elements' by next to nothing, and Bi's in Bi₂Se₃ by over half.", "The gradient at Gd1, Gd2, Gd3 and Gd4 is less sure than the known error says: in our tests on three metals, Gd's was 0.4 to 1.6 times the measured one.", "The gradients are those of the magnetic state, whose order, uneven filling of the orbitals or slight distortion can give a site a gradient or an asymmetry that the structure's symmetry forbids. Where it makes a site's atoms differ, the largest is given. An NQR line leaves out the hyperfine field of that order, which would split it.", "The remaining notes are on the crystal's structure and ground state.", "The gap in r²SCAN is typically 20 to 30% too narrow, by our tests.", "r²SCAN can choose the wrong magnetic order, or give one to a crystal that really has none."], "caution": "Some of these results are doubtful; see the notes after them.", "values": {"sites": {"Gd1": {"Vzz_1e21_V_per_m2": -11.8, "asymmetry": 0.98, "isotope": "155Gd", "quadrupole_coupling_size_MHz": 363, "highest_NQR_line_MHz": 208}, "Gd2": {"Vzz_1e21_V_per_m2": -20.6, "asymmetry": 0.65, "isotope": "155Gd", "quadrupole_coupling_size_MHz": 631, "highest_NQR_line_MHz": 337}, "Gd3": {"Vzz_1e21_V_per_m2": 28.5, "asymmetry": 0.56, "isotope": "155Gd", "quadrupole_coupling_size_MHz": 875, "highest_NQR_line_MHz": 460}, "Gd4": {"Vzz_1e21_V_per_m2": -25.2, "asymmetry": 0.66, "isotope": "155Gd", "quadrupole_coupling_size_MHz": 773, "highest_NQR_line_MHz": 414}, "Si1": {"Vzz_1e21_V_per_m2": -2.84, "asymmetry": 0.87}, "Si2": {"Vzz_1e21_V_per_m2": 2.32, "asymmetry": 0.03}, "Si3": {"Vzz_1e21_V_per_m2": 2.33, "asymmetry": 0.68}, "Si4": {"Vzz_1e21_V_per_m2": 4.61, "asymmetry": 0.4}, "O1": {"Vzz_1e21_V_per_m2": 3.12, "asymmetry": 0.33, "Vzz_axis": "towards a neighbouring Si", "isotope": "17O", "quadrupole_coupling_size_MHz": 1.93, "highest_NQR_line_MHz": 0.568}, "O2": {"Vzz_1e21_V_per_m2": 4.55, "asymmetry": 0.54, "Vzz_axis": "towards a neighbouring Si", "isotope": "17O", "quadrupole_coupling_size_MHz": 2.82, "highest_NQR_line_MHz": 0.804}, "O3": {"Vzz_1e21_V_per_m2": 4.09, "asymmetry": 0.21, "Vzz_axis": "towards a neighbouring Si", "isotope": "17O", "quadrupole_coupling_size_MHz": 2.53, "highest_NQR_line_MHz": 0.754}, "O4": {"Vzz_1e21_V_per_m2": 5.42, "asymmetry": 0.46, "Vzz_axis": "towards a neighbouring Si", "isotope": "17O", "quadrupole_coupling_size_MHz": 3.36, "highest_NQR_line_MHz": 0.97}, "O5": {"Vzz_1e21_V_per_m2": 4.12, "asymmetry": 0.41, "Vzz_axis": "towards a neighbouring Si", "isotope": "17O", "quadrupole_coupling_size_MHz": 2.55, "highest_NQR_line_MHz": 0.742}, "O6": {"Vzz_1e21_V_per_m2": 3.24, "asymmetry": 0.36, "Vzz_axis": "towards a neighbouring Si", "isotope": "17O", "quadrupole_coupling_size_MHz": 2.01, "highest_NQR_line_MHz": 0.588}, "O7": {"Vzz_1e21_V_per_m2": 4.0, "asymmetry": 0.24, "Vzz_axis": "towards a neighbouring Si", "isotope": "17O", "quadrupole_coupling_size_MHz": 2.48, "highest_NQR_line_MHz": 0.735}, "O8": {"Vzz_1e21_V_per_m2": 7.62, "asymmetry": 0.29, "Vzz_axis": "at 27° to its shortest bond (to Si)", "isotope": "17O", "quadrupole_coupling_size_MHz": 4.72, "highest_NQR_line_MHz": 1.39}, "O9": {"Vzz_1e21_V_per_m2": 5.1, "asymmetry": 0.86, "Vzz_axis": "towards a neighbouring Si", "isotope": "17O", "quadrupole_coupling_size_MHz": 3.15, "highest_NQR_line_MHz": 0.854}, "O10": {"Vzz_1e21_V_per_m2": 4.32, "asymmetry": 0.57, "Vzz_axis": "at 14° to its shortest bond (to Si)", "isotope": "17O", "quadrupole_coupling_size_MHz": 2.67, "highest_NQR_line_MHz": 0.759}, "O11": {"Vzz_1e21_V_per_m2": 4.86, "asymmetry": 0.29, "Vzz_axis": "towards a neighbouring Si", "isotope": "17O", "quadrupole_coupling_size_MHz": 3.01, "highest_NQR_line_MHz": 0.888}, "O12": {"Vzz_1e21_V_per_m2": 4.93, "asymmetry": 0.54, "Vzz_axis": "towards a neighbouring Si", "isotope": "17O", "quadrupole_coupling_size_MHz": 3.05, "highest_NQR_line_MHz": 0.872}, "O13": {"Vzz_1e21_V_per_m2": 6.78, "asymmetry": 0.82, "Vzz_axis": "at 27° to its shortest bond (to Si)", "isotope": "17O", "quadrupole_coupling_size_MHz": 4.2, "highest_NQR_line_MHz": 1.14}, "O14": {"Vzz_1e21_V_per_m2": 4.88, "asymmetry": 0.27, "Vzz_axis": "towards a neighbouring Si", "isotope": "17O", "quadrupole_coupling_size_MHz": 3.02, "highest_NQR_line_MHz": 0.894}}}, "structure": {"cell": {"a": 6.679, "b": 6.713, "c": 12.136, "alpha": 94.06, "beta": 90.73, "gamma": 91.53}, "sites": [["Gd", "2i", 0.0516, 0.3267, 0.1166], ["Gd", "2i", 0.1181, 0.0874, 0.3598], ["Gd", "2i", 0.3315, 0.8255, 0.1069], ["Gd", "2i", 0.3659, 0.2312, 0.6313], ["Si", "2i", 0.1476, 0.6245, 0.3839], ["Si", "2i", 0.1529, 0.1509, 0.8835], ["Si", "2i", 0.3755, 0.7307, 0.5955], ["Si", "2i", 0.4884, 0.6699, 0.8248], ["O", "2i", 0.0006, 0.6666, 0.0819], ["O", "2i", 0.0025, 0.9905, 0.8149], ["O", "2i", 0.0328, 0.232, 0.5721], ["O", "2i", 0.0772, 0.4192, 0.3164], ["O", "2i", 0.2276, 0.9098, 0.6216], ["O", "2i", 0.2327, 0.0868, 0.0016], ["O", "2i", 0.2894, 0.776, 0.3157], ["O", "2i", 0.2888, 0.5757, 0.493], ["O", "2i", 0.3028, 0.7101, 0.9058], ["O", "2i", 0.3433, 0.2141, 0.8128], ["O", "2i", 0.3587, 0.4867, 0.1276], ["O", "2i", 0.3783, 0.1377, 0.2094], ["O", "2i", 0.3992, 0.58, 0.6968], ["O", "2i", 0.4168, 0.1731, 0.4454]], "relaxed_in": "r²SCAN", "starting_structure": "a measured one from the Crystallography Open Database"}, "ground_state": {"method": "r²SCAN", "program": "dft", "energy_above_hull_meV_per_atom": 0, "magnetic_order": "ferrimagnetic", "kind_of_order_is_decided_in_this_method": false}, "notes_on_the_results": {"notes": ["By Löwdin's projections, O13's p orbital along the axis of Vzz holds 1.60 electrons, and the two across it 1.77 each on average; O4's p orbital along the axis of Vzz holds 1.61 electrons, and the two across it 1.75 each on average; O8's p orbital along the axis of Vzz holds 1.59 electrons, and the two across it 1.79 each on average. These counts move charge from anions to cations, so they compare only between sites with like neighbours, and to about 0.03 electron. In our tests an imbalance of under 0.2 electron followed the gradient poorly.", "Where the asymmetry is near 1, Vzz's sign and axis say little.", "The remaining notes are on the crystal's structure and ground state.", "The magnetic order is undecided, since the lowest states are too close to rank with confidence. Its opposed Gd moments are equal, as in an antiferromagnet, and it counts as ferrimagnetic only because no symmetry relates their sites."]}, "run_times": {"this_property": ["r²SCAN single point with electric field gradients (44 atoms, 90 k-points, spin-polarised): 4.8 min on 16 vCPUs (AMD EPYC).", "r²SCAN single point (44 atoms, 90 k-points, spin-polarised): 3.4 min on 16 vCPUs (AMD EPYC).", "Together these used 2.2 vCPU-hours."]}}